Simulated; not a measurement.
{"formula": "LiAsO3", "space_group": "R-3", "property": "Seebeck coefficient against doping and temperature", "of": {"carriers": "electrons"}, "method": {"name": "Boltzmann equation at a constant relaxation time, on r²SCAN's bands with spin–orbit coupling", "program": "The DFT code and BoltzTraP2 26.3.1", "known_error": "In our only tests with gaps over 1 eV in r²SCAN, on three oxides and TiCoSb, whose gaps reach 2.2 eV, it fell short of all 14 measured coefficients, typically by a third."}, "notes": ["BoltzTraP2 interpolated the bands from 189 k-points that symmetry leaves distinct, and misses further points near the edges by about 2 meV.", "Each mass is that of one parabolic band with as many electrons and the same conductivity or Seebeck coefficient.", "The values without an axis are for grains of all orientations side by side.", "While one sign of carrier conducts, the coefficient depends on how the relaxation time changes with energy, and not on its length. The second set of values has scattering in proportion to the density of states, which in doped crystals missed measurements by more, nearly always falling short, and sometimes had the wrong sign.", "The highest power factor is sought among the dopings of 10¹⁷ to 10²¹ per cm³ that give the coefficient the carriers' own sign, and leave the Fermi level within 0.5 eV of the gap.", "Doping only moves the Fermi level in the static crystal's bands, which is crude at 10²¹ per cm³. Phonon drag and polarons are left out, and whether the crystal can be so doped or so heated isn't calculated.", "The remaining notes are on the crystal's structure and ground state.", "The gap in r²SCAN is typically 20 to 30% too narrow, by our tests."], "caution": "Some of these results are doubtful; see the notes after them.", "structure": {"cell": {"a": 4.814, "c": 14.187}, "sites": [["Li", "6c", 0, 0, 0.134], ["As", "6c", 0, 0, 0.3387], ["O", "18f", 0.0079, 0.3762, 0.9274]], "relaxed_in": "r²SCAN", "starting_structure": "a measured one from the Crystallography Open Database"}, "values": {"net_doping_per_cm3": [1e+18, 1e+19, 1e+20, 1e+21], "seebeck_coefficient_microvolt_per_K": {"300 K": [-419, -227, -77, null], "600 K": [-511, -315, -138, null], "900 K": [-566, -369, -183, -57]}, "seebeck_coefficient_with_scattering_by_density_of_states_microvolt_per_K": {"300 K": [-367, -181, -47, null], "600 K": [-458, -263, -94, null], "900 K": [-509, -313, -130, -10]}, "seebeck_coefficient_by_axis_microvolt_per_K": {"a": {"300 K": [-419, -228, -77, null], "600 K": [-511, -315, -138, null], "900 K": [-567, -370, -184, -60]}, "c": {"300 K": [-418, -227, -76, null], "600 K": [-509, -313, -136, null], "900 K": [-562, -365, -179, -47]}}, "conductivity_over_relaxation_time_1e18_per_ohm_m_s": {"300 K": [0.05, 0.49, 4.6, null], "600 K": [0.047, 0.47, 4.5, null], "900 K": [0.044, 0.44, 4.2, 31]}, "conductivity_over_relaxation_time_by_axis_1e18_per_ohm_m_s": {"a": {"300 K": [0.057, 0.56, 5.3, null], "600 K": [0.054, 0.54, 5.1, null], "900 K": [0.051, 0.51, 4.9, 37]}, "c": {"300 K": [0.035, 0.35, 3.2, null], "600 K": [0.033, 0.33, 3.1, null], "900 K": [0.031, 0.31, 2.9, 20]}}, "fermi_level_above_the_conduction_band_bottom_eV": {"300 K": [-0.06, 0.01, 0.13, null], "600 K": [-0.18, -0.05, 0.11, null], "900 K": [-0.32, -0.13, 0.08, 0.5]}, "conductivity_mass_in_electron_masses": {"300 K": [0.57, 0.57, 0.61, null], "600 K": [0.6, 0.6, 0.63, null], "900 K": [0.63, 0.64, 0.66, 0.9]}, "seebeck_mass_in_electron_masses": {"300 K": [0.56, 0.56, 0.58, null], "600 K": [0.57, 0.57, 0.58, null], "900 K": [0.58, 0.58, 0.59, 0.65]}, "highest_power_factor_over_relaxation_time_1e10_W_per_m_K2_s": {"300 K": 3.1, "600 K": 8.5, "900 K": 15}, "doping_at_that_power_factor_per_cm3": {"300 K": 4e+19, "600 K": 1e+20, "900 K": 2e+20}, "seebeck_coefficient_at_that_power_factor_microvolt_per_K": {"300 K": -130, "600 K": -135, "900 K": -140}, "gap_of_these_bands_eV": 4.6}, "ground_state": {"method": "r²SCAN", "program": "dft", "energy_above_hull_meV_per_atom": 0, "magnetic_order": "none"}, "notes_on_the_results": {"notes": ["The bands have a gap of 4.60 eV, against a gap of 4.60 eV without spin–orbit coupling.", "Within 0.3 eV of their bottom, the conduction bands have minima at Γ (one valley).", "A null Seebeck coefficient at one doping is where the Fermi level would lie over 0.5 eV beyond the gap, which wasn't calculated.", "The remaining notes are on the crystal's structure and ground state.", "Learned potentials relaxed some other structures of this formula and put them higher, and DFT didn't calculate them, so one may still be lower."]}, "run_times": {"this_property": ["r²SCAN+SOC single point with band energies, 3 runs (10 atoms, 100 k-points): from 6 s (bands at 17 k-points) to 10 s (bands at 138 k-points) on 16 vCPUs (AMD EPYC), summing to 25 s.", "BoltzTraP2, band interpolation and Boltzmann transport (10 atoms, 9 bands, 189 irreducible k-points): 11 s on 4 vCPUs (AMD EPYC).", "BoltzTraP2, band interpolation and search for valleys (10 atoms, 9 bands, 189 irreducible k-points): 5 s on 4 vCPUs (AMD EPYC).", "Together these used 7.7 vCPU-minutes."]}}